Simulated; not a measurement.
{"formula": "Ni3PdO6", "space_group": "R3", "property": "orbital make-up of the electronic states", "method": {"name": "r²SCAN+U (U = 2.4 eV on Ni), with Löwdin's projections of the states", "program": "our DFT code", "known_error": "In our tests on eleven compounds of Cr to Ni, VASP's U, which acts on other orbitals than our DFT code's, gave the d states 1 to 9 points more of the valence edge, in one made the lowest empty state another band's, and moved the d states' centre up by up to 0.4 eV and the anion's p down by up to 0.6 in the five where those were compared, while another choice of orbitals often changes a share by 10 to 60% of itself."}, "notes": ["Our DFT code projects the states on free atoms' orbitals, made orthogonal by Löwdin's method, and our own script averages over energy, so counts and shares are approximate.", "A shell's centre is the mean energy of the middle 80% of its filled states, over all its element's atoms, and its marks are the means around their 10% and 90% points. Its count includes its share of the bonds, so a formally empty shell has one too.", "What a shell has below the lowest energy that is counted, as in the 2s bands of N, O and F, is left out, so its count can be short.", "Energies are from the valence-band top, and states are counted down to −12 eV. A shell may have gaps between its marks, so its centre is a mean and needn't be a level. Weight in a distant band can pull a mark far out, and the centre too.", "The U lowers the filled states of the shell that it acts on and raises the empty ones, so these figures depend on its size.", "The shares of the highest filled and the lowest empty state are means over any states that are degenerate with them. Those within 0.3 eV can differ, since a flatter band nearby can outweigh that state.", "The rest of the states lies in shells that aren't named, such as most elements' outer s, or in no orbital, as between the atoms. Most metals' empty p shells aren't projected on, so their neighbours' counts and shares take in part of that weight.", "The remaining notes are on the crystal's structure and ground state.", "In our tests on oxides of divalent Mn or Ni, the gap in r²SCAN with a U was mostly too narrow, by up to 1.8 eV.", "r²SCAN+U can choose the wrong magnetic order, or give one to a crystal that really has none."], "caution": "The crystal's structure or ground state is in some doubt; see the notes after the results.", "values": {"filled_shells": {"Ni 3d": {"electrons_per_atom": 8.1, "centre_eV": -3.47, "lower_mark_eV": -6.2, "upper_mark_eV": -1.4}, "Pd 4d": {"electrons_per_atom": 7.9, "centre_eV": -4.08, "lower_mark_eV": -6.9, "upper_mark_eV": -1.1}, "O 2p": {"electrons_per_atom": 5.0, "centre_eV": -3.77, "lower_mark_eV": -6.7, "upper_mark_eV": -1.0}}, "shares_within_0.3_eV_of_the_valence_band_top_percent": {"O 2p": 65, "Ni 3d": 20, "Pd 4d": 12, "the rest": 2}, "shares_within_0.3_eV_of_the_conduction_band_bottom_percent": {"O 2p": 56, "Ni 3d": 36, "Pd 4d": 3, "the rest": 4}, "shares_of_the_highest_filled_state_percent": {"O 2p": 66, "Ni 3d": 19, "Pd 4d": 13, "the rest": 2}, "shares_of_the_lowest_empty_state_percent": {"O 2p": 53, "Ni 3d": 40, "Pd 4d": 2, "the rest": 6}, "other_spins_edge_below_the_valence_band_top_eV": 0.76, "other_spins_edge_above_the_conduction_band_bottom_eV": 1.1, "top_and_bottom_have_opposite_spins": false}, "structure": {"cell": {"a": 4.979, "c": 13.544}, "sites": [["Ni", "3a", 0, 0, 0], ["Ni", "3a", 0, 0, 0.1977], ["Ni", "3a", 0, 0, 0.4869], ["Pd", "3a", 0, 0, 0.6855], ["O", "9b", 0.0015, 0.2972, 0.0887], ["O", "9b", 0.0224, 0.6983, 0.5941]], "relaxed_in": "r²SCAN+U (U = 2.4 eV on Ni)", "starting_structure": "a calculated one from the Alexandria database"}, "ground_state": {"method": "r²SCAN+U", "program": "our DFT code", "energy_above_hull_meV_per_atom": 27, "magnetic_order": "ferromagnetic"}, "notes_on_the_results": {"notes": ["The remaining notes are on the crystal's structure and ground state.", "The gap depends on the magnetic order: on the k-points of the final runs in r²SCAN+U, an order with opposed spins at +1.2 meV per Ni has a gap about 0.3 eV wider than the given order's.", "The electrons with a U may settle in several states, and this is the lowest that a search found in this cell."]}, "run_times": {"this_property": ["Our DFT code, r²SCAN+U single point with density of states (10 atoms, 7×7×7 k-mesh, 14×14×14 k-mesh for the density of states, spin-polarised): 76 s on 16 vCPUs (AMD EPYC)."]}}